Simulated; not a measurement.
{"formula": "Ba2PtIn2", "space_group": "C2/m", "property": "plasma frequency and Fermi velocity", "method": {"name": "r²SCAN", "program": "The DFT code and BoltzTraP2 26.3.1", "known_error": "In our tests on 28 metals, its plasma frequencies missed the measured ones by 13% in the median and were mostly too high, most of all in the magnets Fe and FeSn, at 1.7 and 2.6 times the measured."}, "notes": ["BoltzTraP2 interpolated the bands from 481 irreducible k-points. The sums over the Fermi surface are at 300 K, without spin–orbit coupling. The plasma frequency is Drude's, unscreened. All electrons are taken to have one mean free path λ, which isn't calculated. Correlations that make electrons heavier are left out."], "structure": {"cell": {"a": 13.046, "b": 4.395, "c": 12.576, "beta": 114.16}, "sites": [["Ba", "4i", 0.0045, 0, 0.1572], ["Ba", "4i", 0.1942, 0, 0.6254], ["Pt", "4i", 0.3214, 0, 0.1781], ["In", "4i", 0.3024, 0, 0.9409], ["In", "4i", 0.4786, 0, 0.6137]], "relaxed_in": "r²SCAN", "starting_structure": "a calculated one from the Alexandria database"}, "values": {"plasma_frequency_eV": 2.9, "rms_fermi_velocity_1e5_m_per_s": 3.9, "resistivity_times_mean_free_path_1e-16_ohm_m2": 24.9, "lowest_plasma_frequency_eV": 1.72, "highest_plasma_frequency_eV": 3.9, "resistivity_times_mean_free_path_along_best_axis_1e-16_ohm_m2": 14.1, "resistivity_times_mean_free_path_along_worst_axis_1e-16_ohm_m2": 61.9}, "ground_state": {"method": "r²SCAN", "program": "dft", "energy_above_hull_meV_per_atom": 54, "magnetic_order": "none"}, "notes_on_the_results": {"notes": ["The plasma frequency is 3.90 eV along b, 2.65 at 12° from the normal to the ab plane and 1.72 at 12° from a, with a root mean square of 2.90. On their own k-mesh, these sums have 0.69 states per eV and atom at the Fermi level.", "The resistivity times λ is 14.1 × 10⁻¹⁶ Ω m² along b, 29.8 at 12° from the normal to the ab plane and 61.9 at 12° from a, with a harmonic mean of 24.9."]}, "run_times": {"this_property": ["r²SCAN single point with band energies, 5 runs (10 atoms, 162 k-points): from 14 s (bands at 82 k-points) to 27 s (bands at 481 k-points) on 16 vCPUs (AMD EPYC), summing to 1.7 min.", "BoltzTraP2, band interpolation and Boltzmann transport, 3 runs (10 atoms, 7 bands): from 3 s (82 irreducible k-points) to 3 s (481 irreducible k-points) on 4 vCPUs (Intel Xeon), summing to 9 s.", "Together these used 28 vCPU-minutes."]}}